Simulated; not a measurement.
{"formula": "Cs3Ba2PaS6", "space_group": "C2/m", "property": "spin–orbit splittings at the band edges", "method": {"name": "r²SCAN with spin–orbit coupling", "program": "dft", "known_error": "In our tests on 11 semiconductors with no atom heavier than tellurium, r²SCAN's split-off energies were typically 5% under the measured ones (in Carrier and Wei, arXiv:cond-mat/0403409), while its gaps are usually too narrow, and its spin splittings have had only one test against measurement (Sakano et al., arXiv:1205.3005)."}, "notes": ["The bands, and so the gap, were made self-consistent with spin–orbit coupling, with no atom moved.", "The crystal has an inversion, which with time reversal keeps every level twofold, so no band's spins are split.", "Coordinates of k are in the reciprocal axes of the conventional cell.", "The remaining notes are on the crystal's structure and ground state.", "Few compounds of Pa have been made, so a missing competing phase is likelier than usual.", "The gap in r²SCAN+rVV10 is typically 20 to 30% too narrow, by our tests.", "With spin–orbit coupling a gap in r²SCAN+rVV10 is usually too narrow, so it needn't be nearer the real one than the gap without."], "values": {"r²SCAN_gap_without_the_coupling_eV": 2.34, "r²SCAN_gap_with_the_coupling_eV": 2.21, "valence_top_at": "near k = (0.11, 0.99, 0.23)", "conduction_bottom_at": "zone-boundary point k = (0, 1, 0.5)", "valence_spin_splitting_meV": 0, "valence_spin_splitting_coefficient_α_eV_Å": 0, "conduction_spin_splitting_meV": 0, "conduction_spin_splitting_coefficient_α_eV_Å": 0}, "structure": {"cell": {"a": 7.703, "b": 13.277, "c": 8.327, "beta": 107.8}, "sites": [["Cs", "2a", 0, 0, 0], ["Cs", "4g", 0, 0.3246, 0], ["Ba", "4h", 0, 0.1657, 0.5], ["Pa", "2d", 0, 0.5, 0.5], ["S", "4i", 0.2793, 0, 0.6951], ["S", "8j", 0.2074, 0.356, 0.6906]], "relaxed_in": "r²SCAN+rVV10", "starting_structure": "a calculated one from the Alexandria database"}, "ground_state": {"method": "r²SCAN+rVV10", "program": "dft", "energy_above_hull_meV_per_atom": 0, "magnetic_order": "none"}, "notes_on_the_results": {"notes": ["Without the coupling, neither edge is a threefold level that lies clear of the other bands, so no split-off energy is given."]}, "run_times": {"this_property": ["r²SCAN single point, 2 runs (12 atoms): 15 s (3×3×3 k-mesh) and 26 s (100 k-points) on 4 vCPUs (Intel Xeon).", "r²SCAN single point with band energies, 3 runs (12 atoms, 3×3×3 k-mesh): from 8 s (bands at 64 k-points) to 13 s (bands at 74 k-points) on 16 vCPUs, summing to 29 s.", "r²SCAN single point with band energies (12 atoms, 3×3×3 k-mesh, bands at 11 k-points): 20 s on 4 vCPUs (Intel Xeon).", "r²SCAN+SOC single point with band energies (12 atoms, 3×3×3 k-mesh, with a search for the band edges over many further k-points): 12 s on 16 vCPUs (AMD EPYC).", "Together these used 15 vCPU-minutes."]}}